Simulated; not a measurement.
{"formula": "Cd2TeS", "space_group": "I-42d", "property": "spin–orbit splittings at the band edges", "method": {"name": "r²SCAN with spin–orbit coupling", "program": "dft", "known_error": "In our tests on 11 semiconductors with no atom heavier than tellurium, r²SCAN's split-off energies were typically 5% under the measured ones (in Carrier and Wei, arXiv:cond-mat/0403409), while its gaps are usually too narrow, and its spin splittings have had only one test against measurement (Sakano et al., arXiv:1205.3005)."}, "notes": ["The bands, and so the gap, were made self-consistent with spin–orbit coupling, with no atom moved.", "The remaining notes are on the crystal's structure and ground state.", "Without spin–orbit coupling, a narrow gap in r²SCAN+rVV10 of a compound of Sb, Te, Hg or Tl can be too wide as well as too narrow.", "With spin–orbit coupling a gap in r²SCAN+rVV10 is usually too narrow, so it needn't be nearer the real one than the gap without."], "caution": "The crystal's structure or ground state is in some doubt; see the notes after the results.", "structure": {"cell": {"a": 6.186, "c": 12.307}, "sites": [["Cd", "8d", 0.2867, 0.25, 0.125], ["Te", "4a", 0, 0, 0], ["S", "4b", 0, 0, 0.5]], "relaxed_in": "r²SCAN+rVV10", "starting_structure": "a calculated one from the Alexandria database"}, "values": {"r²SCAN_gap_without_the_coupling_eV": 1.22, "r²SCAN_gap_with_the_coupling_eV": 1.1, "valence_top_at": "Γ", "conduction_bottom_at": "Γ", "valence_split_off_energy_eV": 0.48, "valence_spin_splitting_meV": 0, "valence_spin_splitting_coefficient_α_eV_Å": 0.05, "conduction_spin_splitting_meV": 0, "conduction_spin_splitting_coefficient_α_eV_Å": "under 0.05"}, "ground_state": {"method": "r²SCAN+rVV10", "program": "dft", "energy_above_hull_meV_per_atom": 19, "magnetic_order": "none"}, "notes_on_the_results": {"notes": ["Without the coupling, the valence edge at Γ has three levels within 146 meV. With it, the second pair of levels there lies 121 meV lower than the first, and the third 557 meV lower. That fits one threefold level which the crystal field has split, with a split-off energy of 483 meV, though the levels' orbitals weren't examined.", "Without the coupling, the conduction edge isn't a threefold level that lies clear of the other bands, so it gets no split-off energy.", "Spins at the valence edge: the band's two branches lie within 1 meV of each other. Near Γ they part by 2αk, with a linear coefficient α of 0.05 eV Å across [0 0 1] and next to nothing along it. The spins turn the opposite way to k as k goes round the point, in Dresselhaus's pattern. Their component along any one axis makes up at most 50% of their squared length, with each direction of k weighted by its splitting squared.", "Spins at the conduction edge: the band's two branches lie within 1 meV of each other. Near Γ they have no splitting that is linear in k, or one with a coefficient under 0.05 eV Å.", "The remaining notes are on the crystal's structure and ground state.", "Learned potentials relaxed some other structures of this formula and put them higher, and DFT didn't calculate them, so one may still be lower."]}, "run_times": {"this_property": ["r²SCAN single point, 2 runs (8 atoms): 7 s (36 k-points) and 17 s (200 k-points) on 4 vCPUs (AMD EPYC).", "r²SCAN single point with band energies, 2 runs (8 atoms, 36 k-points): 8 s (bands at 3 k-points) and 12 s (bands at 49 k-points) on 4 vCPUs (AMD EPYC).", "r²SCAN+SOC single point with band energies (8 atoms, 36 k-points, with a search for the band edges): 44 s on 16 vCPUs (AMD EPYC).", "Together these used 15 vCPU-minutes."]}}